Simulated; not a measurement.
{"formula": "Au3P", "space_group": "Pmmn", "property": "Mössbauer parameters", "of": {"nucleus": "197Au"}, "method": {"name": "r²SCAN", "program": "dft", "known_error": "Those of linear gold(I) were 11 to 38% too small, and those of square-planar gold(III) up to 1.9 mm/s off, most of all where the measured one is near zero."}, "notes": ["Spin–orbit coupling is left out, which can move the gradients at and beside Au. In our tests it moved some heavy elements' by next to nothing, and Bi's in Bi₂Se₃ by over half.", "Where the asymmetry is near 1, the signs and Vzz's axis say little."], "caution": "The crystal's structure or ground state is in some doubt; see the notes after the results.", "structure": {"origin_choice": 2, "cell": {"a": 2.992, "b": 8.14, "c": 6.061}, "sites": [["Au", "2a", 0.25, 0.25, 0.2419], ["Au", "4e", 0.25, 0.061, 0.6762], ["P", "2b", 0.25, 0.75, 0.1053]], "relaxed_in": "r²SCAN", "starting_structure": "a guess, made by putting other elements into a known structure and scaling its cell"}, "values": {"sites": {"Au1": {"isomer_shift_mm_per_s": null, "quadrupole_splitting_mm_per_s": -0.59, "Vzz_1e21_V_per_m2": -4.91, "asymmetry": 0.93, "Vzz_axis": "along a"}, "Au2": {"isomer_shift_mm_per_s": null, "quadrupole_splitting_mm_per_s": 1.56, "Vzz_1e21_V_per_m2": 14.7, "asymmetry": 0.03, "Vzz_axis": "at 82° to its shortest bond (to P)"}}}, "ground_state": {"method": "r²SCAN", "program": "dft", "energy_above_hull_meV_per_atom": 264, "magnetic_order": "none"}, "notes_on_the_results": {"notes": ["The parameters are for atoms at rest. Velocities are for the γ ray of 77.3 keV. The splitting has the sign of eQVzz, for the ground level's tabulated quadrupole moment Q of +547 mb (Stone, IAEA, INDC(NDS)-0833, 2021). A site's number counts its element's sites in the structure's order.", "At Au1 the isomer shift comes out as −0.17 mm/s.", "At Au2 the isomer shift comes out as +0.57 mm/s.", "By Löwdin's projections in the DFT code, Au1's d orbitals hold 9.72 electrons, and dxy + dx²−y² − (dxz + dyz)/2 − dz² is +0.02, with z along the axis of Vzz; Au2's d orbitals hold 9.67 electrons, and dxy + dx²−y² − (dxz + dyz)/2 − dz² is −0.12, with z along the axis of Vzz. These counts move charge from anions to cations, so they compare only between sites with like neighbours, and to about 0.03 electron. A positive imbalance makes Vzz more positive, but uneven p orbitals, which aren't counted, often outweigh it.", "The isomer shift is against a source in Pt, from the density at the nucleus by a straight line that is fitted to the measured shifts of 12 sites. It misses those by nearly a fifth of their range, so the shift isn't given as a value.", "The remaining notes are on the crystal's structure and ground state.", "The crystal's relaxation moved far from the starting structure.", "Started from a learned potential's guess instead, DFT relaxes the crystal into another form, with space group Pmmn and 20.15 Å³ per atom, which is 4 meV per atom lower."]}, "run_times": {"this_property": ["r²SCAN single point with electric field gradients (8 atoms, 2,660 k-points): 95 s on 4 vCPUs (Intel Xeon).", "r²SCAN single point with electric field gradients on a coarser k-mesh as a check (8 atoms, 1,248 k-points): 32 s on 4 vCPUs (Intel Xeon).", "r²SCAN single point (8 atoms, 576 k-points): 28 s on 4 vCPUs (AMD EPYC).", "Together these used 10 vCPU-minutes."]}}